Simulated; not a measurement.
{"formula": "Tl3ScSb2Se6", "space_group": "C2/m", "property": "relaxed structure and formation energy", "method": {"name": "r²SCAN+rVV10", "program": "our DFT code"}, "notes": ["A learned potential took the relaxation's first steps, and DFT finished it. No distortion of lower symmetry was looked for, except any that an order of spins or orbitals brings, so the crystal may be unstable against one.", "The values with spin–orbit coupling rest on a further run, with no atom moved. All the others leave it out. In our tests on six compounds, our DFT code and VASP differed by 0.01 eV per atom on average in the coupling's effect on the formation energy.", "The hull is built from a list of measured and predicted phases of these elements, in the same method. Most of those were relaxed by a learned potential and then loosely by DFT, which in a few left the potential's cell as it was.", "In our tests the cohesive energies of 22 transition metals missed by 0.4 eV per atom on average, and a compound carries its elements' errors in proportion.", "Without spin–orbit coupling, which lowers free atoms of Tl, Pb, Bi and Po, the cohesive energy is too high.", "A label such as Tl1 counts that element's sites, in the structure's order.", "Our list of phases has no other structure of this formula, so none was compared.", "Without spin–orbit coupling, a narrow gap in r²SCAN+rVV10 of a compound of Sb, Te, Hg or Tl can be too wide as well as too narrow.", "With spin–orbit coupling a gap in r²SCAN+rVV10 is usually too narrow, so it needn't be nearer the real one than the gap without."], "structure": {"cell": {"a": 7.092, "b": 12.274, "c": 7.919, "beta": 107.35}, "sites": [["Tl", "2a", 0, 0, 0], ["Tl", "4g", 0, 0.3309, 0], ["Sc", "2d", 0, 0.5, 0.5], ["Sb", "4h", 0, 0.1665, 0.5], ["Se", "4i", 0.2491, 0, 0.7058], ["Se", "8j", 0.2277, 0.3401, 0.7041]], "relaxed_in": "r²SCAN+rVV10", "before_relaxation": {"source": "a calculated one from the Alexandria database", "space_group": "C2/m", "cell": {"a": 7.189, "b": 12.449, "c": 8.006, "beta": 107.4}, "sites": [["Tl", "2a", 0, 0, 0], ["Tl", "4g", 0, 0.3311, 0], ["Sc", "2d", 0, 0.5, 0.5], ["Sb", "4h", 0, 0.1664, 0.5], ["Se", "4i", 0.2486, 0, 0.7032], ["Se", "8j", 0.2269, 0.3403, 0.7022]]}}, "values": {"formation_energy_eV_per_atom": -0.744, "energy_above_hull_meV_per_atom": 1, "cohesive_energy_eV_per_atom": 3.5, "band_gap_eV": 0.78, "gap_is_direct": false, "least_direct_gap_eV": 0.93, "density_g_per_cm3": 6.94, "volume_Å3_per_atom": 27.42, "magnetic_order": "none", "formation_energy_with_spin_orbit_eV_per_atom": -0.706, "band_gap_with_spin_orbit_eV": 0.6, "least_direct_gap_with_spin_orbit_eV": 0.76, "dimensions_of_bonding": 3, "is_polar": false, "nearest_neighbours_Å": {"Sc–Se": 2.74, "Sb–Se": 2.86, "Tl–Se": 3.22}, "neighbours": {"Tl1": "6 Se (4 at 3.22 and 2 at 3.32 Å) [TlSe₆ octahedron, angles 75 to 105°]", "Tl2": "6 Se (2 at 3.22, 2 at 3.23 and 2 at 3.31 Å) [TlSe₆ octahedron, angles 75 to 103°]", "Sc": "6 Se (4 at 2.74 and 2 at 2.75 Å) [ScSe₆ octahedron]", "Sb": "6 Se (2 at 2.86 and 4 at 2.87 Å) [SbSe₆ octahedron, angles 84 to 94°]", "Se1": "1 Sc at 2.75 Å, 2 Sb at 2.87 Å and 3 Tl (2 at 3.23 and 1 at 3.32 Å)", "Se2": "1 Sc at 2.74 Å, 2 Sb at 2.86 and 2.87 Å and 3 Tl (2 at 3.22 and 1 at 3.31 Å)"}, "lowest_mixture_of_other_formulas": [{"formula": "TlSbSe2", "space_group": "P2_1/m", "share_of_atoms": 0.667, "formation_energy_eV_per_atom": -0.389, "structure_is_from": "the Materials Project"}, {"formula": "TlScSe2", "space_group": "R-3m", "share_of_atoms": 0.333, "formation_energy_eV_per_atom": -1.457, "structure_is_from": "the Materials Project"}], "energy_above_that_mixture_meV_per_atom": 1}, "notes_on_the_results": {"notes": ["Through its 6 Se, each Tl shares edges with 6 Tl, 2 Sc and 4 Sb, and corners with 2 Sc and 4 Sb. Through its 6 Se, Sc shares edges with 6 Tl and 6 Sb, and corners with 6 Tl. Through its 6 Se, Sb shares edges with 6 Tl, 3 Sc and 3 Sb, and corners with 6 Tl.", "The formation energy is relative to hcp Tl, hcp Sc (ferromagnetic in r²SCAN+rVV10, unlike the real metal; the moments lower that metal by about 40 meV per Sc atom), rhombohedral Sb and trigonal Se.", "No moments survive from a start with parallel spins.", "The band gap is indirect, from the zone-boundary point k = (0, 0, 0.5) to the zone-boundary point k = (0, 1, 0). The least direct gap lies at the zone-boundary point k = (0, 1, 0). Here k is in the reciprocal axes of the conventional cell."], "on_the_method": {"known_error": "On compounds with a large volume per atom in our tests, it missed measured formation enthalpies by 0.06 eV per atom and volumes by 1.7% on average. Its competing phases and elements may have used any of our builds. Put on one zero, their energies agreed within 0.13 meV per atom in nine of ten, but about one magnetic run in fifty ended in another state."}}, "run_times": {"relaxation_and_ground_state": ["The learned potential PET-MAD, first guess at the structure, which DFT may not use (12 atoms): 11 s on 4 vCPUs (AMD EPYC).", "Our DFT code, r²SCAN+rVV10 single point, 2 runs (12 atoms): 9 s (36 k-points) and 21 s (30 k-points, spin-polarised) on 4 vCPUs (Intel Xeon).", "Our DFT code, r²SCAN+rVV10 relaxation, 3 runs (12 atoms): from 8 s (135 k-points, 2 steps) to 13 s (63 k-points, 7 steps) on 16 vCPUs (AMD EPYC), summing to 32 s.", "Our DFT code, r²SCAN+rVV10 single point with band energies, 2 runs (12 atoms, 84 k-points): 9 s (bands at 47 k-points) and 17 s (bands at 137 k-points) on 16 vCPUs (AMD EPYC).", "Our DFT code, r²SCAN+rVV10+SOC single point with band energies, 2 runs (12 atoms, 36 k-points): 11 s (bands at 8 k-points) and 13 s (with a search for the band edges over many further k-points) on 16 vCPUs (AMD EPYC).", "Together these used 25 vCPU-minutes."]}}